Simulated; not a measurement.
{"subject": "Segregation of Co in place of Si to the coincidence interface of B20 CoSi(001) with two sheets of graphene", "series": ["Guests in place of Si at the coincidence interface of B20 CoSi(001) with two sheets of graphene, in which the guest changes", "Co in place of Si at the interfaces of CoSi (B20), in which the other material or the faces that meet changes"], "method": "Plane-wave PAW r²SCAN+rVV10, at a cutoff of 510 eV, with no spin–orbit coupling, zero-point energy or entropy. The periodic cell has 156 sites and one guest for every 0.77 nm² of the interface, 8.7 Å from its images. Its size is fixed, and its second interface, whose atoms are held, is 14.8 Å away across the CoSi. The learned potential PET-OMAT proposed forms at the interface from 48 starts. r²SCAN+rVV10 relaxed 9 of those forms, mostly the likeliest to be lowest. The perfect crystal, in a cell of 128 sites, was searched likewise. A guest beside a vacancy wasn't tried, and a large one may lie lower there. Nor was it tried on the sites of the C or inside that, where it may lie lower. Relaxations ran to 0.015 eV/Å, looser than the program's default, on 5 k-points with a Gaussian smearing of 0.25 eV. Each energy is a single point on 34 k-points, at a smearing of 0.15 eV, with a search for lower electronic states, extrapolated to no smearing. In those the program solves a few k-points and interpolates to the rest, which isn't its default, and the search's trials take a coarser mesh. The other cells' meshes are about as dense. The other methods are such single points on r²SCAN+rVV10's lowest structures, scaled to their own volume of CoSi: rev-vdW-DF2 (390 eV, lengths × 1.0103) and RPBE+D4 (390 eV, lengths × 0.9977). Neighbours are an element's atoms up to 1.25 times as far as its nearest. A segregation energy is a form's energy less that of the guest's lowest form in the perfect crystal, so a negative one means that the interface binds it. Whether the guest would dissolve or precipitate isn't tested.", "known_errors": "In our tests on 6 cases at interfaces, twice the area moved the lowest segregation energy by 0.04 eV on average (8% of the mean size, and at most 0.11 eV), and the change in the work of separation by 0.07 eV on average (8% of the mean size, and at most 0.18 eV). Harder searches on other potentials found a form over 0.05 eV lower, in the bulk or at the interface, in none of 20 random cases, and on the faces in 4 of 20. None of those tests had a compound wire or SiO2. ", "lab_check": "Too few measurements could be compared to pass or fail our segregation energies at interfaces. Against the only one, a loosely measured enthalpy at Al's interface with Al₂O₃, r²SCAN bound the guest too weakly, by 57% of the measured size.", "clean_interface": {"method": "r²SCAN+rVV10", "surface_cells_of_wire_and_partner": [4, 15], "angle_between_their_shortest_lattice_vectors_deg": 15.0, "wire_strain_percent": 0, "partner_principal_strains_percent": [0.8, -3.0], "wire_thickness_A": 14.8, "partner_thickness_A": 6.5, "wire_atoms_in_a_full_layer": 16, "wire_atoms_added_at_the_interface": 0, "wires_outer_layers": [{"atoms": 16, "spacing_from_the_partners_first_layer_A": 3.54}], "pairs_across_the_interface": {"Co-C": {"shortest_A": 3.15}, "Si-C": {"shortest_A": 3.19}}, "work_of_separation_J_m2": 0.43, "work_of_parting_one_layer_within_the_wire_J_m2": 3.85, "doubts": ["Some of these results are doubtful; see the notes after them."], "found_by": "learned potentials' searches over translations and the number of the wire's formula units, with the lowest forms relaxed in r²SCAN+rVV10. The orientation and termination were chosen, and the interface was kept sharp.", "notes_on_the_results": {"doubts": ["It has an electronic state 0.74 eV a cell below the one in which it was relaxed."]}}, "doubts": ["Some of these results are doubtful; see the notes after them."], "in_the_perfect_crystal": [{"form": "in place of Si", "r²SCAN+rVV10": {"site_without_the_guest": {"neighbours": "7 Co at a mean 2.35 Å and 6 Si at a mean 2.71 Å", "Voronoi_volume_A3": 10.5}, "guest_to_neighbours_A": {"Co": [2.34, 2.4, 2.41, 2.41, 2.43, 2.46, 2.46], "Si": [2.6, 2.61, 2.63, 2.65, 2.66, 2.66]}, "guest_Voronoi_volume_A3": 10.8, "largest_move_of_the_host_A": 0.11, "guest_Bader_charge_e": 0.22, "guest_Hirshfeld_moment_muB": 1.9}, "rev-vdW-DF2": {"guest_Hirshfeld_moment_muB": 1.69}, "RPBE+D4": {"guest_Hirshfeld_moment_muB": 1.69}}], "at_the_interface": [{"form": "in place of Si, 2.2 Å from the plane", "such_places_per_nm2": 1.31, "r²SCAN+rVV10": {"site_without_the_guest": {"neighbours": "6 Co at a mean 2.36 Å and 5 Si at a mean 2.74 Å", "Voronoi_volume_A3": 13.3}, "guest_to_neighbours_A": {"Co": [2.28, 2.34, 2.37, 2.39, 2.46, 2.56], "Si": [2.58, 2.65, 2.68, 2.76, 2.78]}, "guest_Voronoi_volume_A3": 13.3, "largest_move_of_the_host_A": 0.1, "guest_Bader_charge_e": 0.2, "guest_Hirshfeld_moment_muB": 1.88, "segregation_energy_eV": -0.48}, "rev-vdW-DF2": {"guest_Hirshfeld_moment_muB": 1.62}, "RPBE+D4": {"guest_Hirshfeld_moment_muB": 1.63}}, {"form": "in place of Si, 2.2 Å from the plane", "such_places_per_nm2": 1.31, "r²SCAN+rVV10": {"site_without_the_guest": {"neighbours": "6 Co at a mean 2.36 Å and 5 Si at a mean 2.74 Å", "Voronoi_volume_A3": 13.2}, "guest_to_neighbours_A": {"Co": [2.28, 2.34, 2.38, 2.39, 2.45, 2.55], "Si": [2.56, 2.66, 2.68, 2.76, 2.77]}, "guest_Voronoi_volume_A3": 13.3, "largest_move_of_the_host_A": 0.11, "guest_Bader_charge_e": 0.2, "guest_Hirshfeld_moment_muB": 1.89, "segregation_energy_eV": -0.45}}, {"form": "in place of Si, 2.2 Å from the plane", "such_places_per_nm2": 1.31, "r²SCAN+rVV10": {"site_without_the_guest": {"neighbours": "6 Co at a mean 2.36 Å and 5 Si at a mean 2.74 Å", "Voronoi_volume_A3": 13.3}, "guest_to_neighbours_A": {"Co": [2.26, 2.37, 2.38, 2.39, 2.46, 2.56], "Si": [2.55, 2.66, 2.66, 2.77, 2.78]}, "guest_Voronoi_volume_A3": 13.5, "largest_move_of_the_host_A": 0.11, "guest_Bader_charge_e": 0.2, "guest_Hirshfeld_moment_muB": 1.88, "segregation_energy_eV": -0.34}}, {"form": "in place of Si, 2.2 Å from the plane (the tightest site)", "such_places_per_nm2": 1.31, "r²SCAN+rVV10": {"site_without_the_guest": {"neighbours": "6 Co at a mean 2.36 Å and 5 Si at a mean 2.74 Å", "Voronoi_volume_A3": 13.2}, "guest_to_neighbours_A": {"Co": [2.27, 2.37, 2.38, 2.38, 2.48, 2.56], "Si": [2.56, 2.65, 2.66, 2.78, 2.79]}, "guest_Voronoi_volume_A3": 13.4, "largest_move_of_the_host_A": 0.12, "guest_Bader_charge_e": 0.2, "guest_Hirshfeld_moment_muB": 1.87, "segregation_energy_eV": -0.32}}, {"form": "in place of Si, 1.6 Å from the plane", "such_places_per_nm2": 1.31, "r²SCAN+rVV10": {"site_without_the_guest": {"neighbours": "5 Co at a mean 2.33 Å and 3 Si at a mean 2.63 Å", "Voronoi_volume_A3": 14.6}, "guest_to_neighbours_A": {"Co": [2.37, 2.39, 2.4, 2.44, 2.44], "Si": [2.55, 2.63, 2.65], "C": [2.98, 3.23, 3.32, 3.41]}, "guest_Voronoi_volume_A3": 14.9, "largest_move_of_the_host_A": 0.12, "guest_Bader_charge_e": 0.21, "guest_Hirshfeld_moment_muB": 2.0, "segregation_energy_eV": -0.31}}, {"form": "in place of Si, 1.6 Å from the plane (the roomiest site)", "such_places_per_nm2": 1.31, "r²SCAN+rVV10": {"site_without_the_guest": {"neighbours": "5 Co at a mean 2.33 Å and 3 Si at a mean 2.63 Å", "Voronoi_volume_A3": 14.7}, "guest_to_neighbours_A": {"Co": [2.37, 2.4, 2.42, 2.43, 2.46], "Si": [2.48, 2.58, 2.68], "C": [3.24, 3.31, 3.35, 3.52, 3.53, 3.63, 3.9, 4.0]}, "guest_Voronoi_volume_A3": 15.0, "largest_move_of_the_host_A": 0.12, "guest_Bader_charge_e": 0.19, "guest_Hirshfeld_moment_muB": 2.0, "segregation_energy_eV": -0.27}}], "lowest_form": {"segregation_energy_eV": {"r²SCAN+rVV10": -0.48, "rev-vdW-DF2": -0.16, "RPBE+D4": -0.5}, "agreement": "The methods agree on the sign. In r²SCAN+rVV10, rev-vdW-DF2 and RPBE+D4 the interface binds the guest. They span 0.34 eV, or 68% of the largest."}, "cohesion": {"method": "The cell is parted between its two materials by 13 Å of vacuum, with a dipole correction, and relaxed. The change in the work of separation is the guest's energy on the faces less that in its lowest form at the interface (Rice and Wang's measure), so a positive one strengthens it and a negative one embrittles it. This is ideal brittle parting, with no plasticity, and it matters only as far as the guest gathers there. r²SCAN+rVV10 relaxed 4 of the potential's forms on the faces. The two materials stay joined at the cell's second interface.", "lab_check": "This sort missed its lab check, of the sign of a guest's effect on adhesion. With the guest in the lowest form that counted on either face, r²SCAN (in some cases r²SCAN+rVV10) had the right sign in 12 of 13 cases where it lowers a measured adhesion, and in 6 of 11 where it raises one (3 of 11 before we found values on oxides' faces unsound, and stopped counting them). With the guest kept on the wire's face those were 9 of 13 and 9 of 11. Most of the measurements are loose, and a bare face can be far more reactive than a real one.", "doubts": ["Some of these results are doubtful; see the notes after them."], "with_the_guest_on_the_face_of_the_wire": {"form": "in place of Si, 0.7 Å beneath the outermost plane of the face of CoSi, though open to the vacuum", "r²SCAN+rVV10": {"site_without_the_guest": {"neighbours": "6 Co at a mean 2.37 Å and 5 Si at a mean 2.75 Å"}, "guest_to_neighbours_A": {"Co": [2.28, 2.34, 2.35, 2.38, 2.5, 2.53], "Si": [2.57, 2.64, 2.68, 2.76, 2.79]}, "largest_move_of_the_host_A": 0.09, "guest_Bader_charge_e": 0.19, "guest_Hirshfeld_moment_muB": 1.92, "change_in_work_function_eV": -0.01, "segregation_energy_eV": -0.4}, "rev-vdW-DF2": {"guest_Hirshfeld_moment_muB": 1.58}, "RPBE+D4": {"guest_Hirshfeld_moment_muB": 1.59}, "change_in_work_of_separation_eV_per_guest": {"r²SCAN+rVV10": 0.09, "rev-vdW-DF2": -0.11, "RPBE+D4": 0.0}, "at_this_coverage": {"r²SCAN+rVV10": {"J_m2": 0.02, "percent_of_the_clean_work": 4.4}}, "agreement": "The methods disagree on the sign. In rev-vdW-DF2 it lowers the work of this parting, which may not be the easiest. In r²SCAN+rVV10 it raises the work of this parting, which may not be the easiest. In RPBE+D4 the value is within 0.05 eV of zero. They span 0.20 eV, or 182% of the largest."}, "with_the_guest_on_the_face_of_the_other_material": "No form there counted, so there's no value, though that parting may be the easier one.", "notes_on_the_results": {"doubts": ["In r²SCAN+rVV10 and RPBE+D4, on the faces, the cell without the guest is magnetic, which may be an artefact."]}}, "structure": {"about": "The lowest form at the interface, relaxed in r²SCAN+rVV10, in Å, from the guest outwards. The interface is normal to z.", "cell": [[8.749, 0.0, 0.0], [0.0, 8.749, 0.0], [1.906, 1.47, 21.306]], "atoms": "Co 0.00 0.00 0.00; Co 2.17 -0.08 0.68; Co -2.24 -0.08 0.67; Co -0.92 2.18 -0.19; Co 1.29 -1.33 -1.51; Co -0.93 -2.26 -0.20; Co 0.00 0.91 -2.39; Si 1.28 2.14 0.65; Si 1.28 -2.24 0.61; Si 2.08 0.83 -1.47; Si -0.88 -1.32 -2.26; Si -2.21 0.82 -1.47; Co 1.23 3.09 -1.49; Co -3.13 -1.31 -1.46; Si -3.08 2.15 0.65; C -0.47 0.06 3.84; Si -3.08 -2.28 0.65; Si -0.90 3.05 -2.31; C 0.89 -0.34 3.83; Co 3.45 2.13 -0.21; Co 3.47 -2.24 -0.20; C -0.86 1.41 3.85; C -1.45 -0.92 3.84; Co 0.01 -3.48 -2.37; Co 2.18 -0.02 -3.64; Co -2.20 -0.03 -3.63; C 1.87 0.64 3.81; Si 4.33 -0.01 0.05; Si -0.04 4.37 0.09; C 1.28 -1.69 3.83; Si 2.14 -3.54 -1.49; Si 3.50 -1.35 -2.31; Si -2.25 -3.55 -1.49; Si 1.31 -2.16 -3.70; Si 1.31 2.21 -3.70; Si -0.06 0.02 -4.51; C 0.12 2.39 3.83; C 1.47 1.99 3.82; C -1.05 -2.28 3.83; Co -3.14 3.06 -1.48; C 0.30 -2.67 3.82; C -2.80 -0.53 3.84; C -2.22 1.81 3.87; Co 2.14 4.31 0.65; Co -2.23 4.30 0.63; C 3.22 0.24 3.81; Co -4.37 0.89 -2.34; C -3.20 0.83 3.85; C 2.64 -2.09 3.84; Co -0.93 2.16 -4.55; Co -0.93 -2.21 -4.54; Si 3.49 3.03 -2.30; Si -3.06 -2.16 -3.69; Si -3.06 2.20 -3.69; C -0.28 3.74 3.82; C 3.62 -1.11 3.83; C 2.45 2.97 3.81; C -2.03 -3.25 3.84; C 0.70 -4.03 3.81; C -3.78 -1.51 3.84; C -2.61 3.16 3.86; C 4.20 1.22 3.83; C -3.38 -2.86 3.85; C -1.63 4.14 3.83; C 3.03 -3.44 3.82; C 3.80 2.58 3.83; Co -4.37 -3.48 -2.36; Co 3.45 2.16 -4.54; Co 1.26 -1.30 -5.83; Co 2.18 -4.40 -3.63; C 2.05 4.33 3.80; Co -2.20 -4.39 -3.64; Co 3.45 -2.22 -4.55; Si 4.33 4.36 0.08; Si -0.06 -4.35 -4.50; Si 2.13 0.84 -5.88; Si -4.43 0.02 -4.49; Si -2.25 0.84 -5.88; C -3.97 3.56 3.85; Co 1.26 3.08 -5.83; Co -3.12 -1.30 -5.83; Co -0.01 0.89 -6.73; Si -0.88 -1.34 -6.68; C 4.39 -3.84 3.84; C -0.41 0.12 7.11; Si 2.13 -3.53 -5.88; C 0.57 1.09 7.09; Si -2.25 -3.53 -5.88; C -0.01 -1.24 7.12; Co -3.12 3.08 -5.83; C -1.76 0.51 7.12; C 1.92 0.70 7.08; Si -0.88 3.03 -6.68; C 1.34 -1.63 7.12; C 2.32 -0.65 7.09; C 0.17 2.45 7.09; C -0.99 -2.22 7.14; Co -0.01 -3.49 -6.74; C -2.74 -0.46 7.13; Si 3.50 -1.34 -6.68; Si -4.43 -4.35 -4.50; C -2.16 1.87 7.13; C -2.35 -1.82 7.15; C -1.18 2.85 7.11; C 2.90 1.68 7.10; C 1.74 -2.99 7.11; C 1.15 3.43 7.10; C -0.60 -3.57 7.12; C 3.67 -1.05 7.10; Co -4.39 0.88 -6.74; Si 3.50 3.03 -6.68; C 2.51 3.03 7.11; C -3.52 2.26 7.12; Co -2.19 -0.03 -8.02; Co 2.19 -0.03 -8.02; C -3.33 -2.80 7.12; C 4.26 1.28 7.11; C -1.58 4.20 7.10; C 3.09 -3.38 7.10; Si 1.30 -2.17 -8.08; Si 1.30 2.21 -8.08; C 4.65 -0.07 7.11; C 4.07 -2.40 7.10; C 0.76 4.78 7.11; Co -4.39 -3.49 -6.74; C 3.49 4.01 7.10; Si -0.06 0.03 -8.88; Si -3.08 -2.17 -8.08; Si -3.08 2.20 -8.08; C -2.93 4.60 7.10; Co -0.94 2.18 -8.89; Co -0.94 -2.19 -8.89; C 4.84 3.62 7.10; Co -2.19 -4.41 -8.02; Co 2.19 -4.41 -8.02; Co 3.43 2.18 -8.89; Co 3.43 -2.20 -8.89; Si -0.06 -4.34 -8.89; Si -4.43 0.03 -8.88; Co 1.30 -1.28 -10.19; Si 1.05 0.24 10.31; Co 1.85 -1.96 10.30; Si 2.14 0.88 -10.41; Si -2.24 0.88 -10.41; Co -3.08 -1.28 -10.19; Co 1.30 3.10 -10.20; Co 1.86 2.42 10.31; Co -2.52 -1.97 10.30; Si -3.33 0.22 10.30; Si -4.43 -4.35 -8.89; Co -2.52 2.40 10.30; Co -3.08 3.10 -10.20; Si 2.14 -3.49 -10.43; Si -2.24 -3.50 -10.42; Si 1.04 4.61 10.31; Si -3.33 4.60 10.30"}, "notes_on_the_results": {"doubts": ["r²SCAN gives CoSi moments here that are probably that functional's error, and which have moved its values at such interfaces by up to about 30%. So the other methods are the better guide.", "In r²SCAN+rVV10, at the interface, the cell without the guest is magnetic, which may be an artefact."]}, "run_times": ["r²SCAN+rVV10 stresses of the perfect crystal, for its lattice, in the DFT code (8 atoms): 21 s on 16 vCPUs (AMD EPYC).", "relaxations with the learned potential PET-OMAT, which propose the guest's sites, 3 runs (128 to 156 atoms): 30 to 330 s each on 16 vCPUs (AMD EPYC).", "r²SCAN+rVV10 relaxation, 18 runs (128 to 156 atoms): 109 to 2,921 s each on 8 vCPUs (AMD EPYC, Intel Xeon).", "r²SCAN+rVV10 single point, with a search for lower electronic states, in the DFT code, 16 runs (128 to 156 atoms): 32 to 226 s each on one H200.", "r²SCAN+rVV10 single point, with a search for lower electronic states, in the DFT code (128 atoms): 2,606 s on 16 vCPUs (AMD EPYC).", "rev-vdW-DF2 stresses of the perfect crystal, for its lattice, in the DFT code (8 atoms): 12 s on 16 vCPUs (AMD EPYC).", "rev-vdW-DF2 single point, with a search for lower electronic states, in the DFT code, 5 runs (128 to 156 atoms): 19 to 29 s each on one H200.", "rev-vdW-DF2 single point, with a search for lower electronic states, in the DFT code (128 atoms): 22 s on one H100.", "RPBE+D4 stresses of the perfect crystal, for its lattice, in the DFT code (8 atoms): 8 s on 16 vCPUs (AMD EPYC).", "RPBE+D4 single point, with a search for lower electronic states, in the DFT code, 5 runs (128 to 156 atoms): 18 to 34 s each on one H200.", "r²SCAN+rVV10 relaxation, 7 runs (156 atoms): 18 to 47 s each on one H200.", "RPBE+D4 single point, with a search for lower electronic states, in the DFT code (156 atoms): 40 s on one H100."]}